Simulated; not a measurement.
{"material": "Al0.75Sc0.25N with La on 8.33% of the cation sites, stress-free", "series": ["Wurtzites with 4 La on cation sites, in a cell of 48 formula units, stress-free: the host changes", "Al0.75Sc0.25N with 4 X on cation sites, in a cell of 48 formula units, stress-free: the element X changes", "Al0.75Sc0.25N with n La on cation sites, in a cell of 48 formula units, stress-free: the number n changes"], "method": "Plane-wave PAW DFT in our DFT code, with static nuclei, in a neutral periodic cell of 48 formula units, Al32Sc12La4N48. Structures were searched with the learned potential PET-MAD, which also proposed the steps, and relaxed on r²SCAN+rVV10's forces at the k-point (¼, ¼, ¼). Values in r²SCAN, PBEsol and LDA are each relaxed again in that functional, on its own lattice, and HSE06's are single points on the r²SCAN+rVV10 structures. Energies, gaps and charges are taken on four k-points that include Γ, after a search for lower electronic states, which also tries spin in the main method, and in the others if the gap is narrow. A gap is between the last filled and the first empty level there, a defect's included. The smooth cutoff is centred at 570 eV, or 510 eV in HSE06. The cell's size and c/a are free, and it keeps its hexagonal or cubic shape. The cations are in one fixed quasi-random arrangement. Coordinations are Hoppe's effective ones, with their weighted bond lengths. The layered structure is the wurtzite's own cell, relaxed with each column's mean buckling held at zero, so it needn't be a minimum. Rock salt and zinc blende have a quasi-random arrangement of their own. Two cells' levels are lined up by the mean electrostatic potential at their N atoms. There is no vibrational, surface or interface energy.", "known_errors": ["The checks against measurements give mean differences, for r²SCAN+rVV10 unless another method is named. Our marks were set beforehand. A value's is in brackets, and changes between compositions or stresses have to be within 50% of their size, with 80% going the right way.", "The lattice constant a, against AlScN and GaScN films: 0.8% off on 13 values (mark 1%); the changes are 31% off; 9 of 9 go the right way. This met our marks.", "The ratio c/a, against AlScN, AlBN, GaScN and ZnMgO films: 0.9% off on 20 values (mark 1.5%); the changes are 33% off; 12 of 12 go the right way. This met our marks.", "The HSE06 gap, against AlScN, AlBN, AlYN and ZnMgO films: 12% off on 13 values (mark 10%); the changes are 39% off; 7 of 8 go the right way. This missed our marks.", "The dopant's share past which rock salt is lower than wurtzite, against where it first appears in films: 33% off on 4 values (mark 25%). This missed our marks. It's 49% against 35 to 40% in AlScN, 37% against 58% in ZnMgO, and 19% against 30% in AlCrN.", "Other dopants weren't checked, nor the effects of vacancies or strain.", "VASP's r²SCAN+rVV10 differs by 1% on 7 energies (of 339 meV per formula unit on average).", "In undoped crystals, on 33 energies (of 350 meV per formula unit on average), the differences from the RPA are 3% for r²SCAN+rVV10, 5% for r²SCAN, 9% for PBEsol, 6% for LDA and 4% for HSE06.", "A doped cell's stress-free phases are searched twice, the second time harder. So a lower form may remain.", "Another quasi-random arrangement of the dopants changed 36 energies between phases by 5% on average, and 27 meV per formula unit at most."], "energy_over_the_wurtzite_phase_meV_per_formula_unit": {"layered hexagonal (held flat)": {"r²SCAN+rVV10": 180.4, "r²SCAN": 188.4, "PBEsol": 135.4, "LDA": 132.8, "HSE06": 175.3, "methods_agree_on_the_sign": "yes"}, "rock salt": {"r²SCAN+rVV10": 281.4, "r²SCAN": 316.1, "PBEsol": 199.0, "LDA": 187.3, "HSE06": 290.3, "methods_agree_on_the_sign": "yes"}, "zinc blende": {"r²SCAN+rVV10": 103.2, "r²SCAN": 102.3, "PBEsol": 97.9, "LDA": 101.0, "HSE06": 107.4, "methods_agree_on_the_sign": "yes"}}, "lowest_of_these": {"r²SCAN+rVV10": "wurtzite", "r²SCAN": "wurtzite", "PBEsol": "wurtzite", "LDA": "wurtzite", "HSE06": "wurtzite"}, "changes": {"from": "AlN with Sc on 25% of the cation sites, stress-free", "the layered hexagonal (held flat) phase's energy over the wurtzite phase's, in meV per formula unit": {"r²SCAN+rVV10": 68.8, "r²SCAN": 66.1, "PBEsol": 60.6, "LDA": 66.4, "HSE06": 65.6, "methods_agree_on_the_sign": "yes"}, "the rock salt phase's energy over the wurtzite phase's, in meV per formula unit": {"r²SCAN+rVV10": 123.7, "r²SCAN": 113.7, "PBEsol": 124.5, "LDA": 133.9, "HSE06": 130.0, "methods_agree_on_the_sign": "yes"}, "the zinc blende phase's energy over the wurtzite phase's, in meV per formula unit": {"r²SCAN+rVV10": 3.4, "r²SCAN": 3.4, "PBEsol": 4.5, "LDA": 4.5, "HSE06": 3.7, "methods_agree_on_the_sign": "yes"}, "the wurtzite phase's gap, in eV": {"r²SCAN+rVV10": -0.99, "r²SCAN": -1.0, "PBEsol": -0.88, "LDA": -0.91, "HSE06": -1.04, "methods_agree_on_the_sign": "yes"}, "the wurtzite phase's last filled and first empty levels, in eV": {"HSE06": [0.6, -0.44]}}, "phases": {"wurtzite": {"search": "PET-MAD relaxed 51 starts, of which 51 kept this phase, and r²SCAN+rVV10 refined 2.", "r²SCAN+rVV10": {"a_A": 3.292, "c_A": 5.093, "c_over_a": 1.547, "mean_u": 0.3932, "least_and_most_buckling_of_a_column_A": [0.2, 0.68], "volume_per_cation_site_A3": 23.9, "by_element": {"Al": {"coordination": 4.0, "bond_A": 1.913, "bader_charge_e": 2.49}, "La": {"coordination": 4.0, "bond_A": 2.324, "bader_charge_e": 1.79}, "Sc": {"coordination": 4.0, "bond_A": 2.093, "bader_charge_e": 1.88}, "N": {"coordination": 3.6, "bond_A": 1.951, "bader_charge_e": -2.28}}}, "r²SCAN": {"a_A": 3.296, "c_A": 5.106}, "PBEsol": {"a_A": 3.297, "c_A": 5.075}, "LDA": {"a_A": 3.272, "c_A": 5.027}, "gap_eV": {"r²SCAN+rVV10": 2.94, "r²SCAN": 2.97, "PBEsol": 2.55, "LDA": 2.49, "HSE06": 3.77}}, "layered hexagonal (held flat)": {"r²SCAN+rVV10": {"a_A": 3.49, "c_A": 4.371, "c_over_a": 1.253, "mean_u": 0.5, "least_and_most_buckling_of_a_column_A": [0.0, 0.0], "volume_per_cation_site_A3": 23.05, "by_element": {"Al": {"coordination": 4.3, "bond_A": 1.972, "bader_charge_e": 2.5}, "La": {"coordination": 4.8, "bond_A": 2.343, "bader_charge_e": 1.77}, "Sc": {"coordination": 4.7, "bond_A": 2.12, "bader_charge_e": 1.88}, "N": {"coordination": 4.1, "bond_A": 2.013, "bader_charge_e": -2.28}}}, "r²SCAN": {"a_A": 3.497, "c_A": 4.378}, "PBEsol": {"a_A": 3.496, "c_A": 4.349}, "LDA": {"a_A": 3.469, "c_A": 4.308}, "gap_eV": {"r²SCAN+rVV10": 1.87, "r²SCAN": 1.89, "PBEsol": 1.52, "LDA": 1.47, "HSE06": 2.61}, "last_filled_and_first_empty_levels'_shifts_from_the_wurtzite_phase_eV": {"HSE06": [0.7, -0.46]}}, "rock salt": {"search": "PET-MAD relaxed 51 starts, of which 51 kept this phase, and r²SCAN+rVV10 refined 2.", "r²SCAN+rVV10": {"a_A": 4.348, "volume_per_cation_site_A3": 20.54, "by_element": {"Al": {"coordination": 5.0, "bond_A": 2.021, "bader_charge_e": 2.5}, "Sc": {"coordination": 5.3, "bond_A": 2.177, "bader_charge_e": 1.89}, "La": {"coordination": 5.6, "bond_A": 2.419, "bader_charge_e": 1.78}, "N": {"coordination": 4.7, "bond_A": 2.059, "bader_charge_e": -2.29}}}, "r²SCAN": {"a_A": 4.371}, "PBEsol": {"a_A": 4.321}, "LDA": {"a_A": 4.285}, "gap_eV": {"r²SCAN+rVV10": 1.65, "r²SCAN": 1.81, "PBEsol": 1.15, "LDA": 1.08, "HSE06": 2.39}, "last_filled_and_first_empty_levels'_shifts_from_the_wurtzite_phase_eV": {"HSE06": [0.47, -0.9]}}, "zinc blende": {"search": "PET-MAD relaxed 51 starts, of which 51 kept this phase, and r²SCAN+rVV10 refined 2.", "r²SCAN+rVV10": {"a_A": 4.583, "volume_per_cation_site_A3": 24.06, "by_element": {"Al": {"coordination": 4.0, "bond_A": 1.918, "bader_charge_e": 2.48}, "Sc": {"coordination": 4.0, "bond_A": 2.078, "bader_charge_e": 1.86}, "La": {"coordination": 4.0, "bond_A": 2.329, "bader_charge_e": 1.78}, "N": {"coordination": 3.6, "bond_A": 1.955, "bader_charge_e": -2.27}}}, "r²SCAN": {"a_A": 4.59}, "PBEsol": {"a_A": 4.584}, "LDA": {"a_A": 4.546}, "gap_eV": {"r²SCAN+rVV10": 2.81, "r²SCAN": 2.84, "PBEsol": 2.39, "LDA": 2.39, "HSE06": 3.59}, "last_filled_and_first_empty_levels'_shifts_from_the_wurtzite_phase_eV": {"HSE06": [-0.12, -0.3]}}}, "r²SCAN+rVV10_structure_of_the_wurtzite_phase": {"cell_A": [[9.876, 0.0, 0.0], [0.0, 11.403, 0.0], [0.0, 0.0, 10.186]], "fractional_positions": {"Al": "0.0006 0.0035 0.9990; 0.1593 0.2457 0.0177; 0.9998 0.1567 0.2543; 0.1638 0.4031 0.2540; 0.9936 0.9956 0.4990; 0.1563 0.2423 0.4954; 0.9973 0.1458 0.7477; 0.0016 0.4934 0.0257; 0.1643 0.9277 0.2545; 0.9976 0.4996 0.5055; 0.1613 0.7545 0.5188; 0.9901 0.6712 0.7484; 0.1605 0.9192 0.7453; 0.3357 0.1737 0.2640; 0.5052 0.4079 0.2703; 0.5102 0.2431 0.5011; 0.3284 0.4930 0.0256; 0.5007 0.7645 0.9971; 0.5077 0.9265 0.2555; 0.5061 0.7582 0.5024; 0.4997 0.9169 0.7444; 0.8411 0.2373 0.0140; 0.6653 0.1618 0.2567; 0.6727 0.9965 0.5029; 0.8352 0.2340 0.4975; 0.6737 0.1524 0.7447; 0.8314 0.7645 0.9908; 0.8279 0.9291 0.2493; 0.6725 0.5061 0.5031; 0.8345 0.7549 0.5136; 0.6693 0.6885 0.7430; 0.8381 0.9178 0.7484", "La": "0.1780 0.4084 0.7623; 0.0054 0.6875 0.2518; 0.8337 0.3990 0.7516; 0.6554 0.5135 0.9911", "Sc": "0.1646 0.7536 0.9715; 0.3213 0.9994 0.0118; 0.4943 0.2485 0.9943; 0.3323 0.9936 0.4783; 0.3307 0.1526 0.7358; 0.4992 0.4167 0.7191; 0.3395 0.6822 0.2333; 0.3300 0.5049 0.4689; 0.3470 0.6724 0.7446; 0.6696 0.9976 0.9894; 0.8330 0.4041 0.2504; 0.6642 0.6811 0.2562", "N": "0.0005 0.9997 0.1901; 0.1649 0.2388 0.2051; 0.9981 0.1559 0.4378; 0.1488 0.4054 0.4465; 0.9983 0.9900 0.6853; 0.1482 0.2203 0.6770; 0.0012 0.1659 0.9428; 0.1648 0.4142 0.9948; 0.0100 0.4893 0.2098; 0.1902 0.7871 0.1665; 0.9988 0.6687 0.4784; 0.1441 0.9067 0.4388; 0.0024 0.5191 0.6889; 0.1561 0.7553 0.7126; 0.9787 0.6543 0.9496; 0.1528 0.9302 0.9281; 0.3353 0.0091 0.2291; 0.5027 0.2494 0.2075; 0.3350 0.1804 0.4514; 0.5176 0.4081 0.4593; 0.3309 0.9787 0.6850; 0.5178 0.2338 0.6875; 0.3134 0.1700 0.9451; 0.4588 0.4126 0.9258; 0.3369 0.4859 0.2212; 0.5045 0.7756 0.1823; 0.3310 0.6938 0.4473; 0.5207 0.9137 0.4396; 0.3421 0.5144 0.6644; 0.5138 0.7642 0.6847; 0.3515 0.6546 0.9636; 0.4870 0.9176 0.9309; 0.6640 0.0068 0.1967; 0.8335 0.2245 0.2000; 0.6684 0.1586 0.4432; 0.8329 0.4094 0.4696; 0.6679 0.9919 0.6960; 0.8371 0.2074 0.6779; 0.6822 0.1739 0.9321; 0.8531 0.3992 0.9932; 0.6541 0.5007 0.2221; 0.8152 0.7791 0.1742; 0.6724 0.6721 0.4589; 0.8329 0.9151 0.4409; 0.6591 0.5283 0.6956; 0.8351 0.7594 0.6975; 0.6649 0.7088 0.9291; 0.8513 0.9208 0.9333"}}, "run_times": ["one phase's search with PET-MAD, and its r²SCAN+rVV10 relaxations in our DFT code, 2 runs (96 atoms): 236 to 328 s each on 4 vCPUs (AMD EPYC).", "one phase's search with PET-MAD, and its r²SCAN+rVV10 relaxations in our DFT code, 4 runs (96 atoms): 128 to 282 s each on 8 vCPUs (AMD EPYC).", "one route's r²SCAN+rVV10 relaxations and elastic bands in our DFT code, with starts and steps from PET-MAD (96 atoms): 1,213 s on 8 vCPUs (AMD EPYC).", "r²SCAN+rVV10 single points in our DFT code, with a search for lower electronic states and Bader charges (96 atoms): 516 s on 16 vCPUs (AMD EPYC).", "the phases, bands and saddle relaxed again in r²SCAN, in our DFT code, with steps from PET-MAD (96 atoms): 757 s on 8 vCPUs (AMD EPYC).", "r²SCAN single points in our DFT code, with a search for lower electronic states (96 atoms): 205 s on 16 vCPUs (AMD EPYC).", "the phases, bands and saddle relaxed again in PBEsol, in our DFT code, with steps from PET-MAD (96 atoms): 814 s on 8 vCPUs (AMD EPYC).", "PBEsol single points in our DFT code, with a search for lower electronic states (96 atoms): 64 s on 16 vCPUs (AMD EPYC).", "the phases, bands and saddle relaxed again in LDA, in our DFT code, with steps from PET-MAD (96 atoms): 975 s on 8 vCPUs (AMD EPYC).", "LDA single points in our DFT code, with a search for lower electronic states (96 atoms): 66 s on 16 vCPUs (AMD EPYC).", "HSE06 single points in our DFT code, with a search for lower electronic states (96 atoms): 47 s on one H200."]}